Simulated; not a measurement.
{"formula": "Y2ScPd", "space_group": "P4/mmm", "property": "magnetic ordering temperature, exchange couplings and magnons", "method": {"name": "r²SCAN linear response, with a classical Monte Carlo", "program": "The DFT code and UppASD 6.0.2"}, "notes": ["The spins are turned slightly, with all the electrons free to relax, and the energy is mapped on E = −Σ J e·e over pairs of unit vectors, so a positive J favours parallel spins.", "The Curie–Weiss temperature is much rougher than an ordering temperature, and can have the wrong sign where couplings compete.", "A coupling's neighbours are the number of such pairs that an atom of its first site has, on average.", "The remaining notes are on the crystal's structure and ground state.", "r²SCAN can give a metal moments that are too large, or that the real one lacks, and can choose the wrong order."], "caution": "Some of these results are doubtful; see the notes after them.", "structure": {"cell": {"a": 3.537, "c": 8.186}, "sites": [["Y", "2g", 0, 0, 0.2934], ["Sc", "1c", 0.5, 0.5, 0], ["Pd", "1d", 0.5, 0.5, 0.5]], "relaxed_in": "r²SCAN", "starting_structure": "a calculated one from the Alexandria database"}, "values": {"curie_temperature_K": 392, "mean_field_temperature_K": 599, "curie_weiss_temperature_K": 599, "model_keeps_the_order": true, "magnon_bandwidth_meV": 367, "spin_wave_stiffness_meV_Å2": 576, "exchange_stiffness_pJ_per_m": 4.3, "mean_spins_with_what_they_induce_μB": {"Sc": 1.9}, "chief_couplings": [{"pair": "Sc–Sc", "distance_Å": 3.54, "neighbours": 4, "J_meV": 35.8}, {"pair": "Sc–Sc", "distance_Å": 5.0, "neighbours": 4, "J_meV": 3.0}, {"pair": "Sc–Sc", "distance_Å": 7.07, "neighbours": 4, "J_meV": -2.7}, {"pair": "Sc–Sc", "distance_Å": 7.91, "neighbours": 8, "J_meV": -1.9}, {"pair": "Sc–Sc", "distance_Å": 8.19, "neighbours": 2, "J_meV": -6.1}, {"pair": "Sc–Sc", "distance_Å": 8.92, "neighbours": 8, "J_meV": 3.5}, {"pair": "Sc–Sc", "distance_Å": 10.61, "neighbours": 4, "J_meV": 2.3}]}, "ground_state": {"method": "r²SCAN", "program": "dft", "energy_above_hull_meV_per_atom": 98, "magnetic_order": "ferromagnetic"}, "notes_on_the_results": {"notes": ["In this calculation it is a metal. The moment on Y (0.42 μB) counts as induced, and not as a spin. Induced moments are by Hirshfeld's partitioning.", "All of one atom's couplings add up to: Sc +155 meV. The model fades them out between 12 and 24 Å, and each sum is of the faded ones, though the chief couplings are given whole.", "In the model this order is stable against every small turn, so no spiral, canting or other order lies lower.", "The magnons are from linear spin-wave theory without anisotropy. The higher magnons would be broadened by the electrons' spin flips.", "The response is on a k-mesh of 1,000 points, with a smearing of 0.1 eV.", "A metal's distant couplings converge slowly. In our test on 142 metals of up to 16 atoms, by the force theorem, a k-mesh 1.5 times as fine, with the couplings faded out by 36 Å, changed the mean-field temperature by a median 1%. It changed those stiffnesses and magnon speeds that we would give as values by a median 3%, and one in ten by over 14%, and it reversed the order's stability against small turns in 9 of the metals."]}, "run_times": {"this_property": ["r²SCAN single point (4 atoms, 144 k-points, spin-polarised, light settings): 14 s on 4 vCPUs (Intel Xeon).", "r²SCAN single point with exchange couplings (4 atoms, 1,000 k-points, spin-polarised): 11 min on 4 vCPUs (Intel Xeon).", "UppASD, classical Heisenberg Monte Carlo temperature scan with the model's ground state and spin waves (1 spin and 270 couplings per cell, supercells of some thousands of spins): 4.7 min on 2 vCPUs (AMD EPYC).", "Together these used 55 vCPU-minutes."]}}